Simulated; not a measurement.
{"formula": "Cs2TlAlH6", "space_group": "Fm-3m", "property": "relaxed structure and formation energy", "method": {"name": "r²SCAN", "program": "our DFT code", "known_error": "On compounds other than oxides and halides in our tests, it missed measured formation enthalpies by 0.06 eV per atom and volumes by 1.6% on average. Its competing phases and elements may have used any of our builds. Put on one zero, their energies agreed within 0.13 meV per atom in nine of ten, but about one magnetic run in fifty ended in another state."}, "notes": ["A learned potential took the relaxation's first steps, and DFT finished it. No distortion of lower symmetry was looked for, except any that an order of spins or orbitals brings, so the crystal may be unstable against one.", "The values with spin–orbit coupling rest on a further run, with no atom moved. All the others leave it out. In our tests on six compounds, our DFT code and VASP differed by 0.01 eV per atom on average in the coupling's effect on the formation energy.", "The hull is built from a list of measured and predicted phases of these elements, in the same method. Most of those were relaxed by a learned potential and then loosely by DFT, which in a few left the potential's cell as it was.", "Without spin–orbit coupling, which lowers free atoms of Tl, Pb, Bi and Po, the cohesive energy is too high.", "The formation energy leaves out zero-point energy, which matters with so much hydrogen.", "The formation energy is relative to bcc Cs, hcp Tl, fcc Al and H₂ molecules.", "Our list of phases has no other structure of this formula, so none was compared.", "The relaxed crystal is itself among the listed phases, one from the Materials Project.", "The gap in r²SCAN is typically 20 to 30% too narrow, by our tests.", "With spin–orbit coupling a gap in r²SCAN is usually too narrow, so it needn't be nearer the real one than the gap without."], "structure": {"cell": {"a": 8.831}, "sites": [["Cs", "8c", 0.25, 0.25, 0.25], ["Tl", "4a", 0, 0, 0], ["Al", "4b", 0.5, 0.5, 0.5], ["H", "24e", 0.2983, 0, 0]], "relaxed_in": "r²SCAN", "before_relaxation": {"source": "a calculated one from the Materials Project", "space_group": "Fm-3m", "cell": {"a": 8.917}, "sites": [["Cs", "8c", 0.25, 0.25, 0.25], ["Tl", "4a", 0, 0, 0], ["Al", "4b", 0.5, 0.5, 0.5], ["H", "24e", 0.2983, 0, 0]]}}, "values": {"formation_energy_eV_per_atom": -0.201, "energy_above_hull_meV_per_atom": 63, "cohesive_energy_eV_per_atom": 2.31, "band_gap_eV": 1.47, "gap_is_direct": false, "least_direct_gap_eV": 2.31, "density_g_per_cm3": 4.85, "volume_Å3_per_atom": 17.22, "magnetic_order": "none", "formation_energy_with_spin_orbit_eV_per_atom": -0.19, "band_gap_with_spin_orbit_eV": 1.34, "least_direct_gap_with_spin_orbit_eV": 1.72, "dimensions_of_bonding": 3, "is_polar": false, "nearest_neighbours_Å": {"Al–H": 1.78, "Tl–H": 2.63, "Cs–H": 3.15}, "neighbours": {"Cs": "12 H at 3.15 Å [distorted CsH₁₂ cuboctahedron]", "Tl": "6 H at 2.63 Å [TlH₆ octahedron]", "Al": "6 H at 1.78 Å [AlH₆ octahedron]", "H": "1 Al at 1.78 Å, 1 Tl at 2.63 Å and 4 Cs at 3.15 Å"}, "shortest_distances_of_other_pairs_Å": {"Cs–Tl": 3.82, "Cs–Al": 3.82}, "lowest_mixture_of_other_formulas": [{"formula": "Cs3Al2H9", "space_group": "P6_3/mmc", "share_of_atoms": 0.7, "formation_energy_eV_per_atom": -0.335, "structure_is_from": "Alexandria"}, {"formula": "H2", "share_of_atoms": 0.117}, {"formula": "CsTlH", "space_group": "R-3m", "share_of_atoms": 0.1, "formation_energy_eV_per_atom": -0.192, "structure_is_from": "OQMD"}, {"formula": "CsTl4", "space_group": "I4/mmm", "share_of_atoms": 0.083, "formation_energy_eV_per_atom": -0.121, "structure_is_from": "Alexandria"}], "energy_above_that_mixture_meV_per_atom": 63}, "notes_on_the_results": {"notes": ["Through its 6 H, Tl shares corners with 6 Al. Through its 6 H, Al shares corners with 6 Tl. That count leaves out Cs.", "No moments survive from a start with parallel spins.", "The band gap is indirect, from X to L. The least direct gap lies at X."]}, "run_times": {"relaxation_and_ground_state": ["The learned potential PET-MAD, first guess at the structure, which DFT may not use (10 atoms): 12 s on 4 vCPUs (Intel Xeon).", "Our DFT code, r²SCAN single point, 3 runs (10 atoms): from 3 s (4×4×4 k-mesh, spin-polarised) to 6 s (6×6×6 k-mesh) on 4 vCPUs (Intel Xeon), summing to 14 s.", "Our DFT code, r²SCAN relaxation (10 atoms, 4×4×4 k-mesh, 5 steps): 5 s on 4 vCPUs (Intel Xeon Platinum 8488C).", "Our DFT code, r²SCAN single point with band energies, 3 runs (10 atoms, 4×4×4 k-mesh): from 3 s (bands at 32 k-points) to 6 s (bands at 22 k-points) on 4 vCPUs (Intel Xeon 6975P-C), summing to 14 s.", "Our DFT code, r²SCAN+SOC single point with band energies (10 atoms, 4×4×4 k-mesh, bands at 9 k-points): 5 s on 4 vCPUs (Intel Xeon 6975P-C).", "Our DFT code, r²SCAN+SOC single point with band energies (10 atoms, 4×4×4 k-mesh, with a search for the band edges over many further k-points): 4 s on 16 vCPUs (AMD EPYC).", "Together these used 4.4 vCPU-minutes."]}}